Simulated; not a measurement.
{"formula": "V4Co2N", "space_group": "Fd-3m", "property": "orbital make-up of the electronic states", "method": {"name": "r²SCAN, with Löwdin's projections of the states", "program": "our DFT code", "known_error": "In our tests on 61 crystals, our DFT code and VASP agreed within 0.05 eV on a centre and 1 point on a share nine times in ten, but another choice of orbitals often changes a share by 10 to 60% of itself, and typically moves a centre by 0.1 eV, or by 0.3 for an early metal's d and 0.7 for a metal's p."}, "notes": ["Our DFT code projects the states on free atoms' orbitals, made orthogonal by Löwdin's method, and our own script averages over energy, so counts and shares are approximate.", "A shell's centre is the mean energy of the middle 80% of its filled states, over all its element's atoms, and its marks are the means around their 10% and 90% points. Its count includes its share of the bonds, so a formally empty shell has one too.", "What a shell has below the lowest energy that is counted, as in the 2s bands of N, O and F, is left out, so its count can be short.", "Energies are from the Fermi level, and states are counted down to −12 eV. A shell may have gaps between its marks, so its centre is a mean and needn't be a level. Weight in a distant band can pull a mark far out, and the centre too.", "Densities of states are of both spins, and are converged to about 5%, except beside narrow peaks and in dips. Those at the Fermi level are averaged over about 0.1 eV, so beside a steep edge they take in its tail.", "The rest of the states lies in shells that aren't named, such as most elements' outer s, or in no orbital, as between the atoms. Most metals' empty p shells aren't projected on, so their neighbours' counts and shares take in part of that weight.", "The remaining notes are on the crystal's structure and ground state.", "r²SCAN can give a metal moments that are too large, or that the real one lacks, and can choose the wrong order."], "values": {"filled_shells": {"V 3d": {"electrons_per_atom": 3.9, "centre_eV": -2.27, "lower_mark_eV": -5.2, "upper_mark_eV": -0.5}, "Co 3d": {"electrons_per_atom": 7.8, "centre_eV": -2.55, "lower_mark_eV": -4.2, "upper_mark_eV": -0.8}, "N 2p": {"electrons_per_atom": 4.1, "centre_eV": -6.14, "lower_mark_eV": -7.2, "upper_mark_eV": -4.2}}, "states_at_the_fermi_level_per_eV_per_atom": 0.7, "mean_states_per_eV_per_atom_in_ranges_from_the_fermi_level": {"−1.5 to 0 eV": 0.91, "−0.3 to 0 eV": 0.58, "0 to 0.3 eV": 0.74, "0 to 1.5 eV": 1.01}, "shares_at_the_fermi_level_percent": {"V 3d": 67, "Co 3d": 27, "N 2p": 1, "the rest": 5}, "states_at_the_fermi_level_per_eV_per_atom_of_its_element": {"V 3d": 0.82, "Co 3d": 0.68, "N 2p": 0.033}}, "structure": {"origin_choice": 2, "cell": {"a": 10.775}, "sites": [["V", "16c", 0, 0, 0], ["V", "48f", 0.4396, 0.125, 0.125], ["Co", "32e", 0.2083, 0.2083, 0.2083], ["N", "16d", 0.5, 0.5, 0.5]], "relaxed_in": "r²SCAN", "starting_structure": "a calculated one from the Materials Project"}, "ground_state": {"method": "r²SCAN", "program": "our DFT code", "energy_above_hull_meV_per_atom": 3, "magnetic_order": "ferromagnetic"}, "notes_on_the_results": {"notes": ["Within 1.5 eV of the Fermi level the density of states, per eV and atom and averaged over about 0.1 eV, is highest (1.45) at the upper end of that range. Within 1.5 eV of the Fermi level it is lowest (0.55) at −0.15 eV."]}, "run_times": {"this_property": ["Our DFT code, r²SCAN single point with density of states (28 atoms, 6×6×6 k-mesh, 11×11×11 k-mesh for the density of states, spin-polarised): 86 s on 16 vCPUs (AMD EPYC)."]}}